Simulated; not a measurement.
{"formula": "ScPt3Zn2", "space_group": "P-3m1", "property": "plasma frequency and Fermi velocity", "method": {"name": "r²SCAN", "program": "The DFT code and BoltzTraP2 26.3.1", "known_error": "In our tests on 28 metals, its plasma frequencies missed the measured ones by 13% in the median and were mostly too high, most of all in the magnets Fe and FeSn, at 1.7 and 2.6 times the measured."}, "notes": ["BoltzTraP2 interpolated the bands from 846 irreducible k-points. The sums over the Fermi surface are at 300 K, without spin–orbit coupling. The plasma frequency is Drude's, unscreened. All electrons are taken to have one mean free path λ, which isn't calculated. Correlations that make electrons heavier are left out."], "structure": {"cell": {"a": 4.419, "c": 10.851}, "sites": [["Sc", "2d", "1/3", "2/3", 0.1714], ["Pt", "2c", 0, 0, 0.2634], ["Pt", "2d", "1/3", "2/3", 0.4233], ["Pt", "2d", "1/3", "2/3", 0.9177], ["Zn", "1a", 0, 0, 0], ["Zn", "1b", 0, 0, 0.5], ["Zn", "2d", "1/3", "2/3", 0.6663]], "relaxed_in": "r²SCAN", "starting_structure": "a calculated one from the Alexandria database"}, "values": {"plasma_frequency_eV": 5.38, "rms_fermi_velocity_1e5_m_per_s": 6.13, "resistivity_times_mean_free_path_1e-16_ohm_m2": 11.0, "lowest_plasma_frequency_eV": 4.66, "highest_plasma_frequency_eV": 5.7, "resistivity_times_mean_free_path_along_best_axis_1e-16_ohm_m2": 9.97, "resistivity_times_mean_free_path_along_worst_axis_1e-16_ohm_m2": 13.9}, "ground_state": {"method": "r²SCAN", "program": "dft", "energy_above_hull_meV_per_atom": 76, "magnetic_order": "none"}, "notes_on_the_results": {"notes": ["The plasma frequency is 5.70 eV in the ab plane and 4.66 along c, with a root mean square of 5.38. On their own k-mesh, these sums have 0.45 states per eV and atom at the Fermi level.", "The resistivity times λ is 9.97 × 10⁻¹⁶ Ω m² in the ab plane and 13.9 along c, with a harmonic mean of 11.0."]}, "run_times": {"this_property": ["r²SCAN single point with band energies (12 atoms, 243 k-points, bands at 60 k-points): 38 s on 4 vCPUs (Intel Xeon).", "r²SCAN single point with band energies, 6 runs (12 atoms, 243 k-points): from 14 s (bands at 303 k-points) to 45 s (bands at 320 k-points) on 16 vCPUs (Intel Xeon), summing to 3.0 min.", "BoltzTraP2, band interpolation and Boltzmann transport, 4 runs (12 atoms, 6 bands): from 7 s (60 irreducible k-points) to 9 s (846 irreducible k-points) on 4 vCPUs (AMD EPYC), summing to 31 s.", "Together these used 52 vCPU-minutes."]}}